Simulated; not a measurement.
{"formula": "Y2NiCu3Al4", "space_group": "P-4m2", "property": "orbital make-up of the electronic states", "method": {"name": "r²SCAN, with Löwdin's projections of the states", "program": "our DFT code", "known_error": "In our tests on 61 crystals, our DFT code and VASP agreed within 0.05 eV on a centre and 1 point on a share nine times in ten, but another choice of orbitals often changes a share by 10 to 60% of itself, and typically moves a centre by 0.1 eV, or by 0.3 for an early metal's d and 0.7 for a metal's p."}, "notes": ["Our DFT code projects the states on free atoms' orbitals, made orthogonal by Löwdin's method, and our own script averages over energy, so counts and shares are approximate.", "A shell's centre is the mean energy of the middle 80% of its filled states, over all its element's atoms, and its marks are the means around their 10% and 90% points. Its count includes its share of the bonds, so a formally empty shell has one too.", "Energies are from the Fermi level, and states are counted down to −12 eV, or −17 for Y 4d and Al 3p. A shell may have gaps between its marks, so its centre is a mean and needn't be a level. Weight in a distant band can pull a mark far out, and the centre too.", "Densities of states are of both spins, and are converged to about 5%, except beside narrow peaks and in dips. Those at the Fermi level are averaged over about 0.1 eV, so beside a steep edge they take in its tail.", "The rest of the states lies in shells that aren't named, such as most elements' outer s, or in no orbital, as between the atoms. Most metals' empty p shells aren't projected on, so their neighbours' counts and shares take in part of that weight.", "The d shell of Y is wide enough to take in part of the neighbours' states, so its weight in the filled states and at the Fermi level can be too high."], "structure": {"cell": {"a": 4.114, "c": 9.978}, "sites": [["Y", "2g", 0, 0.5, 0.2431], ["Ni", "1a", 0, 0, 0], ["Cu", "1b", 0.5, 0.5, 0], ["Cu", "2g", 0, 0.5, 0.6368], ["Al", "1c", 0.5, 0.5, 0.5], ["Al", "1d", 0, 0, 0.5], ["Al", "2g", 0, 0.5, 0.8786]], "relaxed_in": "r²SCAN", "starting_structure": "a calculated one from the Alexandria database"}, "values": {"filled_shells": {"Y 4d": {"electrons_per_atom": 2.1, "centre_eV": -2.17, "lower_mark_eV": -5.8, "upper_mark_eV": -0.2}, "Ni 3d": {"electrons_per_atom": 8.9, "centre_eV": -1.88, "lower_mark_eV": -2.9, "upper_mark_eV": -0.9}, "Cu 3d": {"electrons_per_atom": 9.7, "centre_eV": -3.64, "lower_mark_eV": -4.3, "upper_mark_eV": -2.8}, "Al 3p": {"electrons_per_atom": 2.5, "centre_eV": -2.77, "lower_mark_eV": -6.3, "upper_mark_eV": -0.5}}, "states_at_the_fermi_level_per_eV_per_atom": 0.52, "mean_states_per_eV_per_atom_in_ranges_from_the_fermi_level": {"−1.5 to 0 eV": 0.6, "−0.3 to 0 eV": 0.53, "0 to 0.3 eV": 0.5, "0 to 1.5 eV": 0.37}, "shares_at_the_fermi_level_percent": {"Y 4d": 35, "Al 3p": 35, "Ni 3d": 13, "Cu 3d": 6, "the rest": 12}, "states_at_the_fermi_level_per_eV_per_atom_of_its_element": {"Y 4d": 0.92, "Ni 3d": 0.66, "Cu 3d": 0.11, "Al 3p": 0.45}}, "ground_state": {"method": "r²SCAN", "program": "our DFT code", "energy_above_hull_meV_per_atom": 62, "magnetic_order": "none"}, "notes_on_the_results": {"notes": ["Within 1.5 eV of the Fermi level the density of states, per eV and atom and averaged over about 0.1 eV, is highest (0.78) at the lower end of that range. Within 1.5 eV of the Fermi level it is lowest (0.21) at the upper end of that range."]}, "run_times": {"this_property": ["Our DFT code, r²SCAN single point with density of states (10 atoms, 324 k-points, 1,792-point k-mesh for the density of states): 29 s on 16 vCPUs (AMD EPYC)."]}}